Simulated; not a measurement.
{"formula": "Li2(OH)I", "space_group": "Pnma", "property": "point defect", "of": {"defect": "I vacancy"}, "method": {"name": "DD-RSH-CAM supercell at one k-point, with the atoms held where r²SCAN left them after a search in PBEsol, and corrected for its size", "program": "VASP 6.6.1, with our DFT code for the band gap and the permittivities, and pydefect 0.10.1 for the correction", "known_error": "Seven anion vacancies' levels were 0.2 eV from measured ones on average."}, "notes": ["Charges from +1 to −1 were calculated, in a supercell of 80 atoms whose images lie 12.3 Å apart. There, at one mean-value k-point, away from Γ, VASP relaxed six defect structures with PBEsol, and then, with r²SCAN, the best at each charge that the defect held. A relaxation stops, often at its first step in the second functional, once it is predicted to gain under 4 meV more in the first or 8 meV in the second, and that gain is counted. One that runs out of steps may have up to 50 meV left. The size correction (after Kumagai and Oba) uses a static permittivity of 4.3 to 5.0 by axis.", "In our tests on nine oxides of Zn, Cd or main-group metals, DD-RSH-CAM's gap was always wider than the measured one, by 0.7 eV on average. So this gap may be too wide, and levels may lie nearer one edge or both than is given.", "The remaining notes are on the crystal's structure and ground state.", "The gap in r²SCAN is typically 20 to 30% too narrow, by our tests.", "With spin–orbit coupling a gap in r²SCAN is usually too narrow, so it needn't be nearer the real one than the gap without."], "caution": "The crystal's structure or ground state is in some doubt; see the notes after the results.", "structure": {"cell": {"a": 10.335, "b": 5.556, "c": 6.664}, "sites": [["Li", "8d", 0.1095, 0.0004, 0.061], ["O", "4c", 0.4804, 0.25, 0.4177], ["H", "4c", 0.4499, 0.25, 0.2804], ["I", "4c", 0.3258, 0.25, 0.9154]], "relaxed_in": "r²SCAN", "starting_structure": "a calculated one from the Materials Project"}, "values": {"host_band_gap_eV": 7.33, "stable_charges": [1, 0, -1], "transition_levels": [{"charges": "+1/0", "above_valence_band_eV": 5.27, "below_conduction_band_eV": 2.07}, {"charges": "0/-1", "above_valence_band_eV": 6.25, "below_conduction_band_eV": 1.08}]}, "ground_state": {"method": "r²SCAN", "program": "our DFT code", "energy_above_hull_meV_per_atom": 0, "magnetic_order": "none"}, "notes_on_the_results": {"notes": ["VASP then ran DD-RSH-CAM on three of the defect's structures and on the perfect cell, with the atoms held. Those are the states that were stable in r²SCAN or might become so, and the hybrid hasn't tested any other charge. The valence-band top is the perfect cell's highest level, moved by r²SCAN's step from its k-point to the true top, and the gap of 7.3 eV is DD-RSH-CAM's by our DFT code. These values leave out spin–orbit coupling, which narrows the ground state's gap by 0.24 eV. DD-RSH-CAM's share of exact exchange falls from 100% at short range to 37% at long range, which is the inverse of the crystal's electronic permittivity, and is half way between at 0.4 Å.", "As the Fermi level rises through the gap, the defect's charge goes from +1 to 0, then −1. (+1/0) lies 5.27 eV above the valence-band top and 2.07 eV below the conduction-band bottom. (0/−1) lies 6.25 eV above the valence-band top and 1.08 eV below the conduction-band bottom.", "Counting from the valence-band top, the study from r²SCAN's energies, in HSE06's gap of 5.4 eV, has (+1/0) at 3.90 eV; (0/−1) at 5.02 eV. That puts (+1/0) 1.55 eV and (0/−1) 0.43 eV below HSE06's conduction-band bottom.", "At a charge of +1, its nearest H (at first 2.75 Å away) moves about 0.05 Å outwards, and its 4 nearest Li (at first 2.81 Å away) move about 0.6 Å outwards. At a charge of 0, with one unpaired electron and 56% of the atoms' spin on four Li, its nearest H (at first 2.75 Å away) moves by under 0.05 Å on average, and its 4 nearest Li (at first 2.81 Å away) move about 0.1 Å inwards. At a charge of −1, its nearest H (at first 2.75 Å away) moves about 0.15 Å inwards, and its 4 nearest Li (at first 2.81 Å away) move about 0.4 Å inwards.", "The remaining notes are on the crystal's structure and ground state.", "The competing phase LiI in space group P6_3mc has its ions in tetrahedra, and isn't the usual form, which is rock salt."]}, "run_times": {"this_property": ["Our DFT code, r²SCAN DFPT permittivity and Born charges with their ground state (20 atoms, 24 k-points, further k-points of its own for the field's response): 18 s on 16 vCPUs (AMD EPYC).", "Our DFT code, RPA@r²SCAN dielectric matrix at one q-point with its ground state (20 atoms, 2 k-points, 1,596 empty bands, 150 eV screening cutoff): 42 s on 16 vCPUs (AMD EPYC).", "Our DFT code, DD-RSH-CAM single point (20 atoms, 18 k-points): 42 s on 16 vCPUs (AMD EPYC).", "Our DFT code, DD-RSH-CAM's screened stand-in single point with band energies (20 atoms, 18 k-points, bands at 2 k-points): 80 s on 16 vCPUs (AMD EPYC).", "Our DFT code, r²SCAN single point (20 atoms, 24 k-points): 11 s on 4 vCPUs (AMD EPYC).", "Our DFT code, HSE06 single point with band energies (20 atoms, 18 k-points, bands at 2 k-points): 52 s on 16 vCPUs (AMD EPYC).", "Our DFT code, r²SCAN single point with band energies (20 atoms, 64 k-points, bands at 4 k-points): 17 s on 4 vCPUs (AMD EPYC).", "Our DFT code, r²SCAN DFPT Γ-point phonons, permittivity and Born charges with their ground state (20 atoms, 24 k-points, further k-points of its own for the field's response): 28 s on 16 vCPUs (AMD EPYC).", "pydefect, finite-size charge corrections, 7 runs: 2 to 3 s each on 4 vCPUs, summing to 17 s.", "Its runs, timed or not, include those on the perfect crystal, and the semilocal search for the defect's structures."]}}